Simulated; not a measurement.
{"formula": "Na3Nd2SmTe6", "space_group": "C2/m", "property": "band gap", "method": {"name": "HSE06, without phonons or spin–orbit coupling, but for the values that name the coupling", "program": "our DFT code", "known_error": "In our tests on six semiconductors with 4f electrons in the core, HSE06's gap was narrower than the measured one, mostly an edge of absorption, by 0.35 eV on average and by up to 0.6."}, "notes": ["HSE06's band edges were sought on its k-mesh, at points where the ground state's bands lie at or near their edges, and where its own levels pointed to a narrower gap. So a place that symmetry doesn't fix is usually taken from those bands, and is only rough.", "Real 4f levels can lie within the gap, and absorb light below it.", "Coordinates of k are in the reciprocal axes of the conventional cell.", "The remaining notes are on the crystal's structure and ground state.", "Nd and Sm are calculated as trivalent, with their 4f electrons held in the core, so those moments and levels are left out. Their PAW files are pslibrary's, regenerated with an added f projector that was set by agreement with VASP.", "Sm's empty 4f level may really lie below the conduction band, and narrow the gap.", "The ground state's values with spin–orbit coupling are our DFT code's without it, plus the changes that VASP finds in r²SCAN, since our DFT code can't add it with our PAW files that hold 4f electrons in the core."], "caution": "The crystal's structure or ground state is in some doubt; see the notes after the results.", "structure": {"cell": {"a": 7.792, "b": 13.493, "c": 7.876, "beta": 109.25}, "sites": [["Na", "2a", 0, 0, 0], ["Na", "4g", 0, 0.3324, 0], ["Nd", "4h", 0, 0.1666, 0.5], ["Sm", "2d", 0, 0.5, 0.5], ["Te", "4i", 0.2505, 0, 0.7421], ["Te", "8j", 0.2459, 0.3349, 0.7422]], "relaxed_in": "r²SCAN+rVV10", "starting_structure": "a calculated one from the Alexandria database"}, "values": {"band_gap_eV": 1.71, "gap_type": "indirect", "valence_top_at": "Γ", "conduction_bottom_at": "zone-boundary point k = (0, 1, 0)", "least_direct_gap_eV": 2.28, "least_direct_gap_at": "near k = (0, 0.78, 0)", "band_gap_with_spin_orbit_eV": 1.42, "least_direct_gap_with_spin_orbit_eV": 2.15}, "ground_state": {"method": "r²SCAN+rVV10", "program": "our DFT code", "energy_above_hull_meV_per_atom": 0, "band_gap_eV": 1.37, "band_gap_with_spin_orbit_eV": 1.08, "magnetic_order_without_4f_moments": "none"}, "notes_on_the_results": {"notes": ["The gap with spin–orbit coupling is HSE06's, less the 0.29 eV that the coupling takes from the gap in VASP's r²SCAN on this structure. That is only an estimate, and may be too wide, since VASP's band edges weren't searched for. The least direct gap with it is estimated in the same way. The coupling can't be added in our DFT code, since our PAW files with 4f electrons in the core are only scalar-relativistic.", "The remaining notes are on the crystal's structure and ground state.", "The ground state's band edges weren't searched for again with spin–orbit coupling, so its gap with that may be too wide."]}, "run_times": {"this_property": ["Our DFT code, HSE06 single point with band energies (12 atoms, 36 k-points, bands at 6 k-points): 4.7 min on 16 vCPUs (Intel Xeon)."]}}